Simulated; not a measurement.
{"fragment": "AlHCp", "formula": "AlC5H6", "abbreviations": {"Cp": "cyclopentadienyl, C5H5"}, "face": "NiAl(100)", "about": "Part of a network of reactions for the thermal atomic layer deposition of NiAl on itself. The slab was cut from the crystal at rev-vdW-DF2's lattice (a = 2.881 Å), and is 8.6 Å thick, with its lowest 57% of atoms held and Al outermost. In rev-vdW-DF2 its surface energy is 26% above that of the lowest face that was tried, (110), at chemical potentials midway between those of the film's equilibria with its two neighbouring solids. In rev-vdW-DF2's tests of this slab with Cl, CO and an adatom, a finer k-mesh than the energies' moved an energy of adsorption by up to 0.02 eV (1.4%), a wider cell (where the site was the same) by 0.007 eV (0.4%), and more held layers by 0.03 eV (1.9%), where the percentages are of those energies' mean size.", "method": "Plane-wave PAW DFT. rev-vdW-DF2 made the structures and vibrations, from starts that learned potentials proposed, and r²SCAN+rVV10, optB88-vdW and RPBE are single points on those structures. optB88-vdW is close kin to rev-vdW-DF2, so their agreement shows little, and RPBE has no dispersion, so it binds large fragments too weakly. A star marks what is adsorbed. Each fragment is alone in its cell on a clean face, where a film that grows is crowded and rough. Energies are electronic, with no zero-point energy unless they say so. The slab is Al48Ni36, with its lowest 48 atoms held, in a cell of 1.00 nm² by 25 Å, with a dipole correction. Its k-mesh is 2×2 shifted for structures and 3×3 shifted for energies, which are extrapolated from a Gaussian smearing of 0.2 eV. Each energy had a search for lower electronic states. rev-vdW-DF2's also tested for a magnet, and the other methods have spin only where it found one. Free molecules and solids were relaxed in rev-vdW-DF2 too, in cells and meshes of their own, and each method has one cutoff for them and the slab. Atoms count as bonded within 1.22 times the sum of their covalent radii plus 0.1 Å, and hollows of different stacking aren't told apart. Wavenumbers are with the slab held still, so by the reduced mass the stretch of a bond to one of its atoms is too low, by up to about half where that atom is much the lighter.", "search": "The learned potential PET-MAD relaxed 112 starts, which were made by docking it at random sites. It then tried 96 changes to the lowest. Another learned potential relaxed 144 more starts. DFT relaxed 3 of the proposed structures. Its state came from none of those searches' starts, but from a second search or a saddle's descent.", "known_errors": ["Against 9 binding energies of H, O and small molecules on Ru, Rh and Ir, derived from measurements, the mean absolute error was 0.33 eV (29% of the mean size) in rev-vdW-DF2, 0.49 (43%) in r²SCAN+rVV10, 0.33 (29%) in optB88-vdW and 0.29 (25%) in RPBE. In rev-vdW-DF2, all of them were too strong. RPBE's error is mostly that of NH₃ and two alkanes, which it binds too weakly or not at all. In rev-vdW-DF2, 7 differences between them of over 0.2 eV (0.61 on average) were 25% off, and 100% had the right sign. So rev-vdW-DF2 missed our pass mark (0.2 eV and 25%, with differences under 50% off and 85% right in sign). Trends between faces are barely tested. No measured case had a halogen, a precursor or a large ligand, or was on Mo or a compound.", "In all 26 whole reactions that were checked against tabulated enthalpies (of metal halides, carbonyls and RuO₄), all four methods put the way from the gaseous precursor to the film too far uphill, by a mean 1.6 to 1.9 eV a molecule (47% to 57% of the mean size). Their spread doesn't show this error, and how it's shared among the steps is unknown.", "A random 75 early fragments were searched again, about three times as hard and from another seed. In rev-vdW-DF2 that found a state over 0.1 eV lower (3% of a mean formation energy) in 6 of them, by at most 0.8 eV. The larger ones among them had had about 50 to 65 starts on PET-MAD, where later ones have 112."], "first_starts_that_became_something_else_on_PET-MAD": {"Al* + (Cp)* + H*": 2, "Al(Cp)* + H*": 2, "AlH* + (Cp)*": 1, "Al(CpH)*": 1}, "formation_energy_eV": {"reaction": "Al(solid) + 5 CH4(g) → AlH(Cp)* + 7 H2(g)", "rev-vdW-DF2": 3.59, "r²SCAN+rVV10": 4.26, "optB88-vdW": 3.41, "RPBE": 5.43, "range": "2.02 eV, 48% of their mean size (0.85 eV without RPBE)", "signs": "agree"}, "in_rev-vdW-DF2": {"bonded": "Al to 4 Al; C to 1 Al (×4); H to 1 Al", "bonds_to_the_slab_Å": {"Al1–Al(s)": [2.51, 2.76, 2.96, 3.14], "C2–Al(s)": [2.04], "C4–Al(s)": [2.04], "C8–Al(s)": [2.06], "C10–Al(s)": [2.04], "H12–Al(s)": [1.73]}, "own_bonds_Å": {"C2–C4": 1.56, "Al1–C6": 1.99, "C4–C6": 1.54, "C6–C8": 1.54, "C2–C10": 1.57, "C8–C10": 1.56, "Al1–H12": 1.78}, "bader_charge_e": -3.06, "bader_charges_e": {"Al1": 0.94, "C2": -0.61, "C4": -0.6, "C6": -0.63, "C8": -0.61, "C10": -0.61}, "work_function_eV": {"clean": 4.22, "with_it": 4.15}, "largest_move_of_a_slab_atom_Å": 0.19, "poses_and_their_eV_above_it_on_the_structures_mesh": [["Al to 4 Al; C to 1 Al (×4); H to 1 Al", 0.0], ["Al to 2 Al; C to 1 Al (×4)", 0.48], ["Al to 4 Al and 1 Ni; C to 1 Al (×3); H to 1 Al", 0.62]], "structure_Å": "Al1 0.00 0.00 1.88; C2 2.81 -3.05 1.88; H3 3.08 -3.68 2.75; C4 1.33 -2.56 1.98; H5 0.68 -3.27 2.53; C6 1.40 -1.18 2.65; H7 1.50 -1.24 3.75; C8 2.66 -0.57 1.99; H9 3.08 0.29 2.54; C10 3.68 -1.75 1.87; H11 4.37 -1.75 2.73; H12 -1.60 -0.77 1.71; Al(s) 0.69 -2.44 0.04; Al(s) -0.13 1.75 0.08; Al(s) 2.32 -0.01 0.04; Al(s) -1.83 -0.85 0.00; Al(s) 3.07 -4.01 0.10; Al(s) 4.66 -1.62 0.09"}, "notes_on_the_results": {"doubts": ["It has a ring that lies on the slab, and holds its Al by only one carbon, so it's well on the way to splitting."]}, "run_times": ["a search for a fragment's poses with the learned potential PET-MAD (96 atoms): 1,005 s on 16 vCPUs (Intel Xeon).", "relaxations with a learned potential, and not DFT (96 atoms): 21 s on one shared H100.", "rev-vdW-DF2 relaxation of a slab, 4 runs (84 to 96 atoms): 48 to 206 s each on 16 vCPUs (AMD EPYC, Intel Xeon).", "rev-vdW-DF2 single point on a slab, with a search for lower electronic states, 3 runs (84 to 96 atoms): 25 to 516 s each on 16 vCPUs (AMD EPYC, Intel Xeon).", "r²SCAN+rVV10 single point on a slab, with a search for lower electronic states, 2 runs (84 to 96 atoms): 172 to 214 s each on 16 vCPUs (AMD EPYC, Intel Xeon).", "optB88-vdW single point on a slab, with a search for lower electronic states, 2 runs (84 to 96 atoms): 37 to 70 s each on 16 vCPUs (AMD EPYC).", "RPBE single point on a slab, with a search for lower electronic states, 2 runs (84 to 96 atoms): 37 to 58 s each on 16 vCPUs (AMD EPYC, Intel Xeon).", "rev-vdW-DF2 force constants of an adsorbate by finite differences in the DFT code, 2 runs (96 atoms): 446 to 447 s each on 16 vCPUs (AMD EPYC)."]}